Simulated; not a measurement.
{"formula": "Nd2Ti2O7", "space_group": "P2_1", "property": "relaxed structure and ground state", "method": {"name": "RPBE", "program": "our DFT code", "in_general": "The crystal is relaxed with density functional theory in our DFT code, a plane-wave PAW code, using RPBE, a GGA functional, with spin. DFT starts from a learned potential's guess (PET-MAD or PET-OMat) where that lies near the starting structure, and from the starting structure too where the guess goes far. A few collinear magnetic orders are tried wherever a moment survives, and the relaxation keeps the starting symmetry unless such an order lowers it. All this is at 0 K, for perfectly ordered crystals, without zero-point energy, spin–orbit coupling, a Hubbard U or long-range dispersion forces.", "caveats": ["Holding 4f in the core can leave false steps in formation energy against La and Lu, which keep it in the valence. We haven't measured them in RPBE. A frozen 4f shell overstates the lanthanides' contraction. In our r²SCAN tests against measured cells, insulators' volumes were typically 2% too large with Pr or Nd and 1 to 2% too small with Dy to Tm, against 0.5% too large with Y, La or Lu.", "Our PAW files hold the 4f electrons of Nd in the core, as those of a trivalent ion, so its 4f moments and levels are left out unless a method treats that shell by name."]}, "notes": ["Nd is calculated as trivalent, with its 4f electrons held in the core, so their moment and levels are left out. Its PAW file is pslibrary's, regenerated by Quantum ESPRESSO 7.5's atomic code with an added f projector that was set by agreement with VASP.", "Holding 4f in the core can leave false steps in formation energy against La and Lu, which keep it in the valence. We haven't measured them in RPBE. A frozen 4f shell overstates the lanthanides' contraction. In our r²SCAN tests against measured cells, insulators' volumes were typically 2% too large with Pr or Nd and 1 to 2% too small with Dy to Tm, against 0.5% too large with Y, La or Lu."], "structure": {"cell": {"a": 7.719, "b": 5.59, "c": 13.556, "beta": 98.31}, "sites": [["Nd", "2a", 0.1456, 0, 0.0675], ["Nd", "2a", 0.232, 0.616, 0.4207], ["Nd", "2a", 0.2834, 0.1301, 0.6273], ["Nd", "2a", 0.3511, 0.5736, 0.8807], ["Ti", "2a", 0.0332, 0.6088, 0.6259], ["Ti", "2a", 0.068, 0.0715, 0.8215], ["Ti", "2a", 0.4132, 0.562, 0.1732], ["Ti", "2a", 0.4698, 0.1108, 0.3715], ["O", "2a", 0.0172, 0.937, 0.6821], ["O", "2a", 0.05, 0.364, 0.5267], ["O", "2a", 0.0756, 0.8062, 0.9044], ["O", "2a", 0.1205, 0.4249, 0.7311], ["O", "2a", 0.1323, 0.2882, 0.9272], ["O", "2a", 0.1719, 0.6708, 0.1871], ["O", "2a", 0.221, 0.0554, 0.385], ["O", "2a", 0.2736, 0.7163, 0.5949], ["O", "2a", 0.3286, 0.0111, 0.806], ["O", "2a", 0.3705, 0.2807, 0.1144], ["O", "2a", 0.4118, 0.772, 0.0602], ["O", "2a", 0.4268, 0.4382, 0.3198], ["O", "2a", 0.4642, 0.3653, 0.5284], ["O", "2a", 0.4942, 0.4257, 0.7331]], "relaxed_in": "RPBE", "starting_structure": "a measured one from the Crystallography Open Database", "before_relaxation": {"space_group": "P2_1", "cell": {"a": 7.675, "b": 5.464, "c": 13.002, "beta": 98.52}, "sites": [["Nd", "2a", 0.1452, 0, 0.075], ["Nd", "2a", 0.2282, 0.5898, 0.4069], ["Nd", "2a", 0.2805, 0.0981, 0.6186], ["Nd", "2a", 0.3513, 0.5608, 0.887], ["Ti", "2a", 0.0334, 0.5855, 0.6184], ["Ti", "2a", 0.0757, 0.0625, 0.8209], ["Ti", "2a", 0.4148, 0.5558, 0.1749], ["Ti", "2a", 0.4702, 0.0869, 0.3793], ["O", "2a", 0.0253, 0.9017, 0.6845], ["O", "2a", 0.0409, 0.3184, 0.5204], ["O", "2a", 0.0774, 0.7931, 0.906], ["O", "2a", 0.1133, 0.3896, 0.7285], ["O", "2a", 0.1269, 0.2816, 0.9298], ["O", "2a", 0.1746, 0.6526, 0.1954], ["O", "2a", 0.2248, 0.0368, 0.3923], ["O", "2a", 0.2725, 0.6719, 0.5911], ["O", "2a", 0.326, 0.0028, 0.8067], ["O", "2a", 0.3756, 0.2769, 0.1078], ["O", "2a", 0.4073, 0.7676, 0.0586], ["O", "2a", 0.4338, 0.4062, 0.3188], ["O", "2a", 0.4694, 0.3203, 0.519], ["O", "2a", 0.4999, 0.3955, 0.7305]]}}, "values": {"volume_Å3_per_atom": 13.15, "density_g_per_cm3": 5.69, "formation_energy_eV_per_atom": -3.098, "band_gap_eV": 3.12, "least_direct_gap_eV": 3.12, "magnetic_order_without_4f_moments": "none"}, "measured": ["Measured at 293 K: a = 7.675 Å, b = 5.464 Å, c = 13.002 Å and β = 98.52° (Ishizawa et al., Acta Crystallographica E, 2013; COD 2237725). The relaxed volume is 7.3% larger. In the measured cell, the relaxed fractional coordinates put every atom within 0.19 Å of its measured place."], "notes_on_the_results": {"notes": ["Relaxed Nd₂Ti₂O₇: space group P2_1, 44 atoms in the primitive cell, 13.15 Å³ per atom, 5.69 g/cm³", "Neighbours: Nd1 has 7 O at 2.36 to 2.49 Å. Nd2 has 10 O (8 at 2.39 to 2.76 and 2 at 3.15 to 3.17 Å) [2 more O at 3.61 to 3.62 Å]. Nd3 has 8 O at 2.35 to 2.60 Å [2 more O at 3.28 to 3.31 Å]. Nd4 has 8 O at 2.43 to 2.65 Å [1 more O at 3.30 Å]. Ti1, Ti2 and Ti3 have 6 O (5 at 1.77 to 2.09 and 1 at 2.39 to 2.52 Å) [TiO₆ octahedron, uneven bonds, angles 77 to 105°]. Ti4 has 6 O (5 at 1.81 to 2.05 and 1 at 2.56 Å) [TiO₆ octahedron, uneven bonds, angles 76 to 107°]. O1, O8 and O9 have 2 Ti at 1.99 to 2.08 Å (133 to 158° apart) and 2 Nd at 2.35 to 2.64 Å. O2 and O13 have 2 Ti (1 at 1.94 to 1.95 and 1 at 2.52 to 2.56 Å) and 3 Nd at 2.45 to 2.76 Å. O3, O5 and O11 have 1 Ti at 1.86 to 1.93 Å and 3 Nd at 2.43 to 2.65 Å. O4 and O14 have 2 Ti (1 at 1.81 and 1 at 2.39 to 2.45 Å) and 2 Nd at 2.56 to 2.63 Å. O6 has 2 Ti at 1.92 and 1.99 Å (144° apart) and 2 Nd at 2.44 and 3.15 Å. O7 has 2 Ti at 1.97 and 1.98 Å (160° apart) and 1 Nd at 2.50 Å. O10 has 1 Ti at 1.77 Å and 2 Nd at 2.36 and 2.43 Å. O12 has 2 Ti at 1.97 and 2.09 Å (129° apart) and 2 Nd at 2.39 and 2.49 Å. The shortest Nd–Ti distance is 3.29 Å, Ti–Ti 3.67 Å and Nd–Nd 3.87 Å.", "Formation energy: −3.098 eV per atom, from double hcp Nd (space group P6_3/mmc), hcp Ti (space group P6_3/mmc) and O₂ molecules.", "Magnetism: no moments survive from a start with parallel spins. Nd's 4f moment is left out, since its 4f electrons are held in the core.", "Band gap (RPBE): 3.12 eV, direct, at Γ."]}, "run_times": {"this_calculation": ["The learned potential PET-OMat, first guess at the structure, which DFT may not use (44 atoms): 14 s on 4 vCPUs (AMD EPYC).", "Our DFT code, RPBE single point, 2 runs (44 atoms): 22 s (80 k-points) and 28 s (18 k-points, spin-polarised) on 16 vCPUs (AMD EPYC).", "Our DFT code, RPBE relaxation (44 atoms, 18 k-points, 12 steps): 1.7 min on 16 vCPUs (AMD EPYC).", "Our DFT code, RPBE single point with band energies (44 atoms, 18 k-points, bands at 71 k-points): 73 s on 16 vCPUs (AMD EPYC).", "Our DFT code, RPBE single point with band energies (44 atoms, 18 k-points, bands at 5 k-points): 50 s on 4 vCPUs (AMD EPYC).", "Together these used 64 vCPU-minutes."]}}